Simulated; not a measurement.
{"formula": "Sc2Pd3In", "space_group": "P-3m1", "property": "plasma frequency and Fermi velocity", "method": {"name": "r²SCAN", "program": "The DFT code and BoltzTraP2 26.3.1", "known_error": "In our tests on 28 metals, its plasma frequencies missed the measured ones by 13% in the median and were mostly too high, most of all in the magnets Fe and FeSn, at 1.7 and 2.6 times the measured."}, "notes": ["BoltzTraP2 interpolated the bands from 1791 irreducible k-points. The sums over the Fermi surface are at 300 K, without spin–orbit coupling. The plasma frequency is Drude's, unscreened. All electrons are taken to have one mean free path λ, which isn't calculated. Correlations that make electrons heavier are left out."], "values": {"plasma_frequency_eV": 4.34, "rms_fermi_velocity_1e5_m_per_s": 4.84, "resistivity_times_mean_free_path_1e-16_ohm_m2": 13.4, "lowest_plasma_frequency_eV": 4.3, "highest_plasma_frequency_eV": 4.44, "resistivity_times_mean_free_path_along_best_axis_1e-16_ohm_m2": 13.0, "resistivity_times_mean_free_path_along_worst_axis_1e-16_ohm_m2": 13.6}, "structure": {"cell": {"a": 4.634, "c": 11.346}, "sites": [["Sc", "1a", 0, 0, 0], ["Sc", "1b", 0, 0, 0.5], ["Sc", "2d", "1/3", "2/3", 0.1738], ["Pd", "2c", 0, 0, 0.246], ["Pd", "2d", "1/3", "2/3", 0.4222], ["Pd", "2d", "1/3", "2/3", 0.9231], ["In", "2d", "1/3", "2/3", 0.6688]], "relaxed_in": "r²SCAN", "starting_structure": "a calculated one from the Alexandria database"}, "ground_state": {"method": "r²SCAN", "program": "dft", "energy_above_hull_meV_per_atom": 3, "magnetic_order": "none"}, "notes_on_the_results": {"notes": ["The plasma frequency is 4.30 eV in the ab plane and 4.44 along c, with a root mean square of 4.34. On their own k-mesh, these sums have 0.54 states per eV and atom at the Fermi level.", "The resistivity times λ is 13.6 × 10⁻¹⁶ Ω m² in the ab plane and 13.0 along c, with a harmonic mean of 13.4."]}, "run_times": {"this_property": ["r²SCAN single point with band energies (12 atoms, 243 k-points, bands at 50 k-points): 22 s on 4 vCPUs (AMD EPYC).", "r²SCAN single point with band energies, 9 runs (12 atoms, 243 k-points): from 11 s (bands at 119 k-points) to 34 s (bands at 895 k-points) on 16 vCPUs (AMD EPYC), summing to 3.9 min.", "BoltzTraP2, band interpolation and Boltzmann transport, 5 runs (12 atoms, 7 bands): from 3 s (50 irreducible k-points) to 23 s (1,791 irreducible k-points) on 4 vCPUs (AMD EPYC), summing to 42 s.", "Together these used 67 vCPU-minutes."]}}